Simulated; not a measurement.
{"material": "amorphous B₀.₆La₀.₄O₀.₉₁N₀.₃₉ on monolayer WSe₂", "family": "amorphous insulators on monolayer channels", "design": {"channel": "WSe2", "host": "B", "guest": "La", "share": 0.4, "nitrogen": 0.3}, "what": "one periodic stack of amorphous B₀.₆La₀.₄O₀.₉₁N₀.₃₉ and monolayer WSe₂, with two interfaces", "formula": "La24W12B36H8N24O58Se24", "method": "A stack is periodic, with one perfect trigonal prismatic sheet of 12 formula units between the two faces of a film of the insulator. The film was melted and quenched alone by the learned potential PET-MAD, with every mass set to 25 u, and four hydrogens on each face, which extra anions balance (two H₂O in an oxide). Restraints kept it within 21 Å, the anions apart, and each hydrogen on an anion near its face. That potential, with D3's dispersion, laid the sheet on the film and set the stack's height. Then r²SCAN+rVV10 relaxed its atoms for up to about eight steps at Γ, and r²SCAN at one other k-point lined up the sheet and the film's middle by the potentials at their atoms. The insulator's edges are medians over 6 cells of the glass alone, which PET-MAD quenched and r²SCAN relaxed. They are from PBE0 with 1/ε∞ of exact exchange, in one snapshot of PET-MAD's zero-point and 300 K vibrations. The sheet is cut from the 2H crystal, as r²SCAN+rVV10 relaxes that. Its edges are the free sheet's in HSE06, each moved as spin–orbit coupling moves r²SCAN's. The code is our DFT code, but for the crystal, the spin–orbit shifts and the glass's ε∞, which are VASP's.", "check_against_measurements": {"summary": "This method failed its check, against 20 barriers for holes by photoemission on MoS₂ and WS₂ of one or more layers. A change of insulator was 1.31 eV off (root mean square), where 0.5 was allowed and predicting no change gives 1.28. The values were 1.0 eV off, and the worst, one each of TiO₂ and ZnO, 2.5 eV. Three changes of channel on silica were 0.95 eV off, against 0.57. Six conduction edges by internal photoemission were from 0.4 eV too low to 1.4 eV too high. These figures are from before hydrogen was tethered to the anions in the melt. The channel's gap, which the barrier for electrons subtracts, is unchecked, as are the density, the permittivity and the bonds.", "properties": {}}, "caveats": ["The barriers rest on the dipoles of the film's faces, which the potential and the assumed amount of hydrogen set, and the standard errors leave that out. The potential feels no long-range field, and nothing keeps a film unpolarised. So a stack's barriers are for the film's middle, between faces whose own can differ by 2 eV. An insulator that is grown on a sheet may meet it quite differently, and its screening of the sheet's gap isn't included.", "A stack has a gap if r²SCAN gives it over 0.3 eV at its one k-point. The others are averaged in, and the mean is unsound if they are the majority.", "By our own rule, a cell is partly crystallised if its cations' strongest Bragg peak is over half a perfect crystal's. Glassy ones have 0.15 to 0.4 of it, and some lie between.", "The hybrid's gaps of these glasses can miss those of real films by about 2 eV either way. Silica's is 9.9 eV against a measured 8.9 (Afanas'ev and Stesmans, 2000).", "The quick quench leaves defects in some films, such as molecules of water, or silicon with under four anions."], "this_stack": {"electron_barrier_ev": 1.64, "hole_barrier_ev": 1.621, "r2scan_gap_at_one_k_point_ev": 2.017}, "mean_of_all_stacks": {"electron_barrier_ev": 2.305, "hole_barrier_ev": 0.961, "percent_with_a_gap": 100.0}, "partly_crystallised": false, "strongest_bragg_peak_of_the_cations": 0.184, "closest_pair_across_without_hydrogen": {"atoms": "Se–O", "angstrom": 3.07}, "hydrogens_on_no_anion": 0, "oxygens_with_two_or_more_hydrogens": 0, "quench_ps": 14.7, "structure_from_learned_potential": {"lattice_angstrom": [[11.424, 0.0, 0.0], [-5.712, 9.894, 0.0], [0.0, 0.0, 25.939]], "sites_fractional": [["W", 0.1753, 0.6587, 0.0579], ["Se", 0.8415, 0.326, 0.993], ["Se", 0.8412, 0.3269, 0.1216], ["W", 0.3428, 0.9941, 0.0581], ["Se", 0.0086, 0.6595, 0.9942], ["Se", 0.0075, 0.6593, 0.1215], ["W", 0.1754, 0.1604, 0.058], ["Se", 0.8417, 0.8284, 0.9932], ["Se", 0.8402, 0.8261, 0.1212], ["W", 0.3406, 0.4925, 0.0577], ["Se", 0.009, 0.1609, 0.9941], ["Se", 0.0072, 0.1592, 0.1219], ["W", 0.5077, 0.8266, 0.0571], ["Se", 0.1745, 0.4918, 0.9936], ["Se", 0.1745, 0.4926, 0.1223], ["W", 0.5083, 0.3266, 0.0574], ["Se", 0.1758, 0.9926, 0.9946], ["Se", 0.1742, 0.9925, 0.122], ["W", 0.6742, 0.6598, 0.0568], ["Se", 0.3411, 0.3261, 0.9934], ["Se", 0.3423, 0.3269, 0.122], ["W", 0.8408, 0.9937, 0.0576], ["Se", 0.5068, 0.659, 0.993], ["Se", 0.5079, 0.6602, 0.121], ["W", 0.6744, 0.1605, 0.0575], ["Se", 0.341, 0.8268, 0.9935], ["Se", 0.3417, 0.8265, 0.122], ["W", 0.8406, 0.4921, 0.057], ["Se", 0.5081, 0.1604, 0.9933], ["Se", 0.5089, 0.161, 0.1221], ["W", 0.0074, 0.8265, 0.0577], ["Se", 0.6743, 0.4927, 0.9929], ["Se", 0.6756, 0.4943, 0.1208], ["W", 0.0079, 0.327, 0.0578], ["Se", 0.6747, 0.994, 0.9933], ["Se", 0.6737, 0.9929, 0.1214], ["B", 0.6517, 0.3578, 0.8172], ["La", 0.4689, 0.1342, 0.3476], ["O", 0.7066, 0.277, 0.807], ["B", 0.7669, 0.1531, 0.3364], ["O", 0.0528, 0.6874, 0.3897], ["La", 0.8507, 0.1008, 0.7127], ["B", 0.8449, 0.5821, 0.859], ["O", 0.2962, 0.622, 0.5842], ["O", 0.1712, 0.7259, 0.5099], ["O", 0.525, 0.6254, 0.5317], ["B", 0.5844, 0.5859, 0.2504], ["B", 0.601, 0.7597, 0.5147], ["La", 0.0652, 0.2572, 0.8327], ["B", 0.865, 0.2524, 0.5191], ["N", 0.0604, 0.6663, 0.7402], ["La", 0.6456, 0.4781, 0.6902], ["O", 0.672, 0.2789, 0.4039], ["N", 0.6486, 0.7826, 0.7988], ["N", 0.9568, 0.5786, 0.8307], ["O", 0.8732, 0.2289, 0.7814], ["La", 0.4851, 0.6705, 0.6403], ["B", 0.9949, 0.2405, 0.3834], ["N", 0.2811, 0.7098, 0.7003], ["B", 0.4132, 0.3072, 0.615], ["La", 0.8675, 0.3968, 0.6153], ["B", 0.4403, 0.3546, 0.8047], ["N", 0.1601, 0.9787, 0.5606], ["N", 0.7181, 0.35, 0.2452], ["B", 0.759, 0.2636, 0.2679], ["La", 0.2374, 0.7877, 0.6094], ["O", 0.1291, 0.4656, 0.2646], ["La", 0.4553, 0.0398, 0.7826], ["O", 0.6656, 0.7155, 0.2297], ["N", 0.0604, 0.9676, 0.4252], ["B", 0.9985, 0.401, 0.284], ["B", 0.8208, 0.8125, 0.6393], ["O", 0.8499, 0.4745, 0.7037], ["O", 0.7806, 0.851, 0.3408], ["O", 0.4086, 0.5717, 0.4197], ["O", 0.5306, 0.817, 0.4923], ["N", 0.3237, 0.2436, 0.5702], ["N", 0.9184, 0.857, 0.5976], ["B", 0.2061, 0.7633, 0.7263], ["O", 0.012, 0.1758, 0.6415], ["La", 0.8764, 0.881, 0.846], ["B", 0.1764, 0.979, 0.3289], ["La", 0.3115, 0.6288, 0.4958], ["O", 0.5073, 0.3473, 0.3932], ["O", 0.9802, 0.4583, 0.3265], ["O", 0.6276, 0.3999, 0.5033], ["O", 0.5679, 0.787, 0.3822], ["N", 0.1301, 0.08, 0.8755], ["O", 0.6412, 0.5064, 0.2399], ["B", 0.5411, 0.6674, 0.4119], ["O", 0.1578, 0.4412, 0.7849], ["B", 0.6433, 0.3822, 0.396], ["N", 0.6775, 0.1545, 0.3034], ["O", 0.356, 0.7917, 0.2739], ["N", 0.9214, 0.351, 0.8602], ["O", 0.7042, 0.689, 0.6346], ["N", 0.8216, 0.35, 0.5083], ["O", 0.4715, 0.5456, 0.2778], ["O", 0.8345, 0.8986, 0.6779], ["La", 0.4313, 0.4025, 0.473], ["B", 0.4671, 0.1283, 0.636], ["B", 0.0334, 0.6729, 0.522], ["O", 0.9774, 0.0376, 0.7728], ["O", 0.7269, 0.1364, 0.6316], ["O", 0.7514, 0.5089, 0.3894], ["N", 0.8474, 0.1513, 0.3723], ["B", 0.4707, 0.8095, 0.2814], ["O", 0.0445, 0.8096, 0.8064], ["B", 0.2383, 0.0634, 0.8665], ["N", 0.4726, 0.0173, 0.6256], ["La", 0.768, 0.6414, 0.5508], ["N", 0.0386, 0.3158, 0.4312], ["O", 0.2574, 0.8977, 0.7361], ["O", 0.2745, 0.5008, 0.6816], ["La", 0.3218, 0.355, 0.3205], ["O", 0.4393, 0.4344, 0.6279], ["La", 0.8474, 0.0322, 0.5784], ["B", 0.2452, 0.1092, 0.5649], ["O", 0.9517, 0.6439, 0.2449], ["N", 0.5271, 0.3172, 0.7885], ["La", 0.1603, 0.7791, 0.8829], ["O", 0.047, 0.8924, 0.3126], ["O", 0.9461, 0.6725, 0.4856], ["N", 0.7084, 0.4711, 0.8522], ["O", 0.6057, 0.9046, 0.612], ["O", 0.8728, 0.6922, 0.8873], ["O", 0.8027, 0.9547, 0.2346], ["O", 0.3589, 0.3912, 0.8192], ["O", 0.9965, 0.6325, 0.5716], ["B", 0.7148, 0.363, 0.5053], ["N", 0.2069, 0.2313, 0.4416], ["La", 0.3506, 0.6012, 0.7801], ["La", 0.1807, 0.3593, 0.6053], ["O", 0.1729, 0.248, 0.2461], ["O", 0.8946, 0.2929, 0.2588], ["B", 0.014, 0.6798, 0.7912], ["B", 0.611, 0.38, 0.2576], ["B", 0.0051, 0.4917, 0.858], ["B", 0.1294, 0.0985, 0.4321], ["La", 0.6366, 0.0081, 0.4387], ["B", 0.6651, 0.6992, 0.7588], ["N", 0.5983, 0.8368, 0.2896], ["N", 0.3258, 0.0245, 0.8573], ["B", 0.6288, 0.88, 0.7776], ["B", 0.9882, 0.5443, 0.7069], ["O", 0.4977, 0.2982, 0.2845], ["O", 0.2552, 0.925, 0.3454], ["O", 0.4403, 0.9972, 0.4263], ["O", 0.8606, 0.0564, 0.8783], ["B", 0.1463, 0.3135, 0.4577], ["La", 0.0247, 0.8927, 0.726], ["La", 0.205, 0.8798, 0.4398], ["B", 0.6945, 0.8396, 0.2473], ["O", 0.6429, 0.6551, 0.4311], ["B", 0.0592, 0.9054, 0.6014], ["N", 0.4646, 0.2395, 0.6474], ["O", 0.7216, 0.4688, 0.6089], ["La", 0.9821, 0.0575, 0.2895], ["O", 0.9645, 0.2865, 0.5548], ["La", 0.1123, 0.7005, 0.2998], ["O", 0.2166, 0.398, 0.4999], ["O", 0.7356, 0.8318, 0.522], ["O", 0.7886, 0.1207, 0.5045], ["O", 0.2376, 0.1164, 0.3266], ["B", 0.2021, 0.5674, 0.685], ["La", 0.8689, 0.7486, 0.3959], ["B", 0.8354, 0.2897, 0.8173], ["B", 0.6017, 0.0201, 0.6238], ["O", 0.3612, 0.803, 0.829], ["O", 0.1274, 0.567, 0.8823], ["O", 0.0798, 0.2503, 0.3447], ["B", 0.6528, 0.8247, 0.3389], ["La", 0.9236, 0.4545, 0.4128], ["O", 0.1097, 0.8752, 0.6448], ["O", 0.552, 0.6166, 0.7284], ["O", 0.7825, 0.6968, 0.7538], ["N", 0.0631, 0.5088, 0.6709], ["N", 0.6136, 0.972, 0.7537], ["H", 0.1423, 0.4155, 0.2372], ["H", 0.2143, 0.2438, 0.2142], ["H", 0.8773, 0.6541, 0.2334], ["H", 0.7952, 0.4302, 0.2269], ["H", 0.4285, 0.8234, 0.8553], ["H", 0.1213, 0.0971, 0.9135], ["H", 0.8225, 0.0965, 0.9003], ["H", 0.6401, 0.4936, 0.8672]]}, "structure_after_r2scan": {"lattice_angstrom": [[11.424, 0.0, 0.0], [-5.712, 9.894, 0.0], [0.0, 0.0, 25.939]], "sites_fractional": [["W", 0.163, 0.5975, 0.0575], ["Se", 0.8298, 0.2633, 0.9932], ["Se", 0.8293, 0.265, 0.1228], ["W", 0.3308, 0.9317, 0.0581], ["Se", 0.9966, 0.598, 0.9931], ["Se", 0.996, 0.5965, 0.122], ["W", 0.164, 0.0982, 0.0587], ["Se", 0.8302, 0.7675, 0.9942], ["Se", 0.8301, 0.7638, 0.1231], ["W", 0.3294, 0.4311, 0.0577], ["Se", 0.9969, 0.0987, 0.9955], ["Se", 0.9975, 0.0989, 0.1234], ["W", 0.4962, 0.7643, 0.0576], ["Se", 0.1622, 0.4299, 0.9933], ["Se", 0.1638, 0.4325, 0.1225], ["W", 0.497, 0.2648, 0.0577], ["Se", 0.1633, 0.9303, 0.9943], ["Se", 0.1631, 0.93, 0.1227], ["W", 0.6639, 0.5988, 0.0578], ["Se", 0.3295, 0.2641, 0.9935], ["Se", 0.3311, 0.2657, 0.1225], ["W", 0.83, 0.9316, 0.0593], ["Se", 0.4965, 0.5975, 0.9932], ["Se", 0.4961, 0.5974, 0.1218], ["W", 0.6633, 0.0982, 0.0582], ["Se", 0.3298, 0.7652, 0.993], ["Se", 0.3297, 0.764, 0.1222], ["W", 0.8298, 0.4302, 0.0572], ["Se", 0.4974, 0.0983, 0.9934], ["Se", 0.4967, 0.0986, 0.1226], ["W", 0.9956, 0.7638, 0.0582], ["Se", 0.6633, 0.4317, 0.9931], ["Se", 0.6642, 0.4318, 0.1215], ["W", 0.9962, 0.2654, 0.0587], ["Se", 0.6645, 0.9317, 0.994], ["Se", 0.6612, 0.9304, 0.1226], ["B", 0.6485, 0.351, 0.8197], ["La", 0.4738, 0.1681, 0.3481], ["O", 0.7029, 0.2693, 0.8098], ["B", 0.7758, 0.1981, 0.3413], ["O", 0.0559, 0.7213, 0.3875], ["La", 0.8769, 0.1326, 0.7165], ["B", 0.8459, 0.5753, 0.8588], ["O", 0.3128, 0.6485, 0.5872], ["O", 0.1857, 0.7596, 0.5135], ["O", 0.5391, 0.642, 0.5282], ["B", 0.583, 0.6095, 0.2471], ["B", 0.6231, 0.7778, 0.5144], ["La", 0.058, 0.2343, 0.839], ["B", 0.875, 0.2548, 0.5163], ["N", 0.0511, 0.6619, 0.7362], ["La", 0.6421, 0.482, 0.6912], ["O", 0.6741, 0.3268, 0.3987], ["N", 0.6442, 0.7944, 0.7965], ["N", 0.9545, 0.5758, 0.8265], ["O", 0.8379, 0.1721, 0.8004], ["La", 0.4925, 0.6922, 0.6485], ["B", 0.0058, 0.2882, 0.3881], ["N", 0.2746, 0.7053, 0.7019], ["B", 0.4207, 0.3252, 0.6136], ["La", 0.8598, 0.3908, 0.6139], ["B", 0.4326, 0.3435, 0.8093], ["N", 0.1193, 0.0238, 0.559], ["N", 0.7209, 0.3764, 0.2458], ["B", 0.7626, 0.2908, 0.2693], ["La", 0.2421, 0.7993, 0.6157], ["O", 0.1317, 0.4986, 0.2649], ["La", 0.4616, 0.0387, 0.7748], ["O", 0.6604, 0.7396, 0.2257], ["N", 0.079, 0.0001, 0.4267], ["B", 0.0006, 0.4336, 0.2838], ["B", 0.8166, 0.8208, 0.6479], ["O", 0.8426, 0.4602, 0.7043], ["O", 0.7901, 0.9144, 0.3472], ["O", 0.4136, 0.603, 0.4195], ["O", 0.5607, 0.845, 0.4927], ["N", 0.335, 0.2704, 0.5668], ["N", 0.927, 0.8552, 0.6143], ["B", 0.1981, 0.7589, 0.7261], ["O", 0.0238, 0.1891, 0.6423], ["La", 0.8664, 0.8626, 0.8408], ["B", 0.1785, 0.0135, 0.3298], ["La", 0.3333, 0.6667, 0.4998], ["O", 0.5092, 0.3921, 0.39], ["O", 0.979, 0.4943, 0.3245], ["O", 0.6439, 0.4261, 0.5018], ["O", 0.5633, 0.8215, 0.3809], ["N", 0.1173, 0.0512, 0.8779], ["O", 0.6404, 0.5305, 0.2353], ["B", 0.5436, 0.7033, 0.4102], ["O", 0.1272, 0.373, 0.7718], ["B", 0.6467, 0.4305, 0.39], ["N", 0.6841, 0.1844, 0.3059], ["O", 0.3556, 0.8048, 0.2761], ["N", 0.928, 0.3546, 0.8592], ["O", 0.702, 0.6956, 0.6411], ["N", 0.7922, 0.3163, 0.5045], ["O", 0.4729, 0.5703, 0.2761], ["O", 0.8216, 0.9154, 0.6814], ["La", 0.4429, 0.4323, 0.4761], ["B", 0.4711, 0.1386, 0.6367], ["B", 0.0453, 0.6863, 0.524], ["O", 0.9868, 0.0399, 0.7734], ["O", 0.7363, 0.1433, 0.6339], ["O", 0.7554, 0.5556, 0.382], ["N", 0.8558, 0.2114, 0.3802], ["B", 0.4719, 0.8253, 0.2819], ["O", 0.0343, 0.8062, 0.801], ["B", 0.2328, 0.0515, 0.8652], ["N", 0.4808, 0.0274, 0.6302], ["La", 0.7833, 0.6539, 0.5569], ["N", 0.0591, 0.3708, 0.4337], ["O", 0.2493, 0.8936, 0.7353], ["O", 0.2745, 0.5037, 0.6808], ["La", 0.3286, 0.3915, 0.3257], ["O", 0.4493, 0.4514, 0.6286], ["La", 0.8644, 0.0404, 0.5817], ["B", 0.2319, 0.143, 0.562], ["O", 0.9629, 0.6843, 0.2376], ["N", 0.5236, 0.3122, 0.7916], ["La", 0.1741, 0.7794, 0.8715], ["O", 0.0475, 0.9279, 0.3139], ["O", 0.9524, 0.6683, 0.4868], ["N", 0.7089, 0.4643, 0.8548], ["O", 0.6101, 0.9138, 0.6099], ["O", 0.8788, 0.687, 0.8868], ["O", 0.8108, 0.9761, 0.2354], ["O", 0.3476, 0.3747, 0.8256], ["O", 0.0077, 0.6419, 0.5733], ["B", 0.7097, 0.3632, 0.5034], ["N", 0.2108, 0.2652, 0.4446], ["La", 0.3106, 0.5609, 0.7805], ["La", 0.1872, 0.3775, 0.6034], ["O", 0.1786, 0.289, 0.2487], ["O", 0.8988, 0.3206, 0.2597], ["B", 0.003, 0.6776, 0.7864], ["B", 0.613, 0.4068, 0.256], ["B", 0.0111, 0.4894, 0.8453], ["B", 0.1395, 0.1317, 0.4347], ["La", 0.6506, 0.0433, 0.443], ["B", 0.6521, 0.6972, 0.7614], ["N", 0.6042, 0.8639, 0.2887], ["N", 0.3239, 0.0201, 0.8516], ["B", 0.6244, 0.8851, 0.7694], ["B", 0.981, 0.536, 0.7047], ["O", 0.5003, 0.3264, 0.2834], ["O", 0.2591, 0.9581, 0.3428], ["O", 0.4509, 0.0309, 0.4265], ["O", 0.8639, 0.0362, 0.888], ["B", 0.1595, 0.3556, 0.4601], ["La", 0.0328, 0.9096, 0.7201], ["La", 0.214, 0.9005, 0.4374], ["B", 0.6974, 0.8638, 0.2465], ["O", 0.6515, 0.6984, 0.427], ["B", 0.0676, 0.9405, 0.6047], ["N", 0.4647, 0.2496, 0.6454], ["O", 0.7262, 0.4779, 0.6104], ["La", 0.9871, 0.098, 0.2904], ["O", 0.9716, 0.3078, 0.5538], ["La", 0.1125, 0.7334, 0.2984], ["O", 0.2328, 0.4355, 0.5032], ["O", 0.7568, 0.8406, 0.5253], ["O", 0.8299, 0.1252, 0.5004], ["O", 0.2401, 0.1512, 0.3284], ["B", 0.198, 0.5661, 0.6837], ["La", 0.8746, 0.7928, 0.3956], ["B", 0.824, 0.27, 0.8246], ["B", 0.6092, 0.0277, 0.6258], ["O", 0.3733, 0.8086, 0.8227], ["O", 0.1515, 0.5645, 0.8525], ["O", 0.0819, 0.2846, 0.3482], ["B", 0.6576, 0.8683, 0.3402], ["La", 0.9188, 0.4865, 0.4128], ["O", 0.156, 0.9377, 0.6408], ["O", 0.536, 0.6065, 0.7342], ["O", 0.7699, 0.6942, 0.7567], ["N", 0.0586, 0.5019, 0.6696], ["N", 0.6114, 0.9734, 0.7412], ["H", 0.1496, 0.4433, 0.2411], ["H", 0.2263, 0.2826, 0.2191], ["H", 0.8792, 0.682, 0.2299], ["H", 0.7974, 0.4533, 0.226], ["H", 0.4489, 0.8196, 0.8433], ["H", 0.1085, 0.0676, 0.9158], ["H", 0.7931, 0.0568, 0.8829], ["H", 0.6422, 0.4868, 0.8713]]}, "definitions": "The barrier for holes is the channel's valence edge less the insulator's, and that for electrons is the insulator's conduction edge less the channel's. By our own rule, the glass's valence edge passes over one filled level for every 20 anions, which in oxides usually puts it 0.2 to 0.7 eV under the highest, and with nitrogen can put it further. Its conduction edge passes over up to as many empty levels that are spread over fewer than ten atoms.", "run_times": ["r²SCAN and HSE06 on the channel in our DFT code, 2 runs (3 to 12 atoms): 24 to 45 s each on 16 vCPUs (AMD EPYC, Intel Xeon).", "melt, quench and vibrations of the glass with PET-MAD, 6 runs (115 atoms): 1,435 to 3,580 s each on 4 vCPUs (AMD EPYC, Intel Xeon).", "r²SCAN relaxation of the glass in our DFT code, 6 runs (115 atoms): 233 to 1,239 s each on 16 vCPUs (AMD EPYC, Intel Xeon).", "levels of the glass in our DFT code, once with HSE06 and twice with dielectric-dependent PBE0, 6 runs (115 atoms): 185 to 329 s each on 16 vCPUs (AMD EPYC).", "melt and quench of the film with PET-MAD, 16 runs (150 atoms): 1,401 to 4,315 s each on 4 vCPUs (AMD EPYC, Intel Xeon).", "relaxation of the sheet on the film with PET-MAD and D3, 16 runs (186 atoms): 376 to 852 s each on 4 vCPUs (AMD EPYC, Intel Xeon).", "r²SCAN+rVV10 relaxation of the stack in our DFT code, 16 runs (186 atoms): 89 to 483 s each on 16 vCPUs (AMD EPYC, Intel Xeon)."]}